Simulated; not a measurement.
{"material": "amorphous SiO₂/largely crystalline HfO₂ with an oxide layer of Nb", "family": "dipole layers between amorphous silica and largely crystalline hafnia", "design": {"dopant": "Nb", "codopant": null, "share": 50}, "added_cations_1e14_per_cm2": {"Nb": 7.26}, "method": "Learned potentials made this structure. NEP89 quenched the two films, and PET-MAD relaxed them, and then, with every mass set to 25 u, melted the middle of the stack at 5000 K, held it at 3200 K for 4.5 ps, cooled it to 1400 K in 9 ps and then to 100 K, and relaxed it. r²SCAN at 500 eV (PAW, Γ point, dipole correction) then relaxed it for up to 12 steps, towards 0.12 eV/Å. Atoms tagged 0 stayed where the potentials put them, and those tagged 2 moved as one body. The undoped stacks' and crystalline oxides' values were calculated beforehand in the DFT code, with the same PAW files. A threshold shift is the vacuum step of a blank, which is the same stack with a layer of HfO₂, less this stack's.", "check_against_measurements": "This method missed its check: for six elements, differences between mean shifts were 0.32 V off, where 0.25 was allowed and predicting no change gives 0.44. That supports a large change's direction, and not its size. The other quantities are unchecked. No measured shift was compared for Nb.", "limits": "There is no silicon channel, gate metal or fixed charge, and the layer was put at the interface by hand. The potentials have no explicit long-range electrostatics. PET-MAD's energies favour large dipoles more than r²SCAN's do, so it probably exaggerates differences between layers. The slab's free faces can set its gap. The melt's height is fixed by an assumed volume for each oxide, which the added thickness mostly repeats.", "note": "This is one small glass. Its step scatters from glass to glass by 0.6 to 1.2 V, depending on the layer, so only the mean of many is a prediction. A state's shares are as the DFT code divides it among the atoms, and another division would give other shares.", "zero_of_the_shifts": "The blank only adds HfO₂ to HfO₂, which should shift nothing, yet its vacuum step lies 0.26 ± 0.05 V from that of the stack with no layer, for an unknown cause. So the zero of these shifts is unsure by about that much, and those from the blank were mostly more negative than the measured ones. This layer's mean shift is negative from the blank and positive from the stack with no layer, so the calculation doesn't show which way it moves a threshold.", "threshold_shift_of_all_cells_V": {"mean": -0.194, "standard_error": 0.054, "cells": 128, "mean_from_the_stack_with_no_layer": 0.071}, "r2SCAN": {"vacuum_step_hafnia_less_silica_eV": -0.751, "slab_gap_eV": 2.81, "highest_filled_state_shares": {"Si": 0.0, "O": 0.95, "Hf": 0.05, "Nb": 0.0}, "lowest_empty_state_shares": {"Si": 0.01, "O": 0.3, "Hf": 0.02, "Nb": 0.67}, "threshold_shift_V": -1.027, "largest_force_left_eV_per_angstrom": 0.082, "dopants": {"Nb": {"effective_coordination_number": 4.87, "oxygen_bond_angstrom": 1.932, "share_of_its_oxygens_on_Si": 0.18, "share_of_its_oxygens_on_Hf": 0.76}}, "Si_O_Si_bridges": 43, "oxygens_on_one_Si": 10, "O_O_bonds": 0}, "structure_from_the_learned_potentials": {"cell_angstrom": [10.5, 10.5, 30.0], "elements": "Si O O Si O O O O O O O O O O Si O O O O Si O Si O Si O O O Si O O Si O Si Si O O O O O Si O O Si Si Si Si Si O O O O O O Si Si O O O Si Si Si Si O O O O O O Si Si O O O O O Hf O O Hf Hf O O O Hf Hf O Hf O Hf O O Hf O O O O O O O O O O Hf Hf O Hf O Hf Hf Hf O O Hf O O O O O O O O Hf O O O O O O Hf O O Hf O Hf Hf O Hf O Hf Hf Hf O O O O O Nb O O O O O O O O Nb Nb Nb Nb Nb O O O O O O O Nb O O Nb O", "tags": "0110000011001011011111110101001001100110111010111110011011000011000001101222211212122212221112222212212111211111211122111211212112221111222121221111111111111111111111111111", "positions_angstrom": [[5.218, 5.362, 8.101], [2.029, 8.217, 12.296], [8.871, 3.235, 9.557], [4.324, 3.213, 6.212], [1.137, 1.319, 6.028], [6.629, 0.207, 6.23], [0.399, 10.289, 8.182], [4.559, 6.758, 7.542], [3.47, 3.526, 10.162], [6.857, 7.208, 20.459], [2.836, 3.386, 5.57], [2.194, 7.564, 6.758], [0.656, 8.33, 10.257], [7.838, 1.337, 8.347], [1.933, 3.278, 9.513], [9.201, 5.604, 10.312], [4.456, 1.588, 6.341], [8.906, 9.262, 9.686], [4.932, 9.203, 15.94], [9.545, 5.254, 11.876], [5.283, 5.346, 9.707], [4.777, 9.53, 9.426], [4.513, 10.046, 10.94], [6.589, 4.872, 13.166], [0.028, 6.51, 5.609], [10.041, 1.267, 12.578], [10.154, 7.907, 7.763], [0.485, 8.009, 11.854], [5.563, 3.87, 5.336], [4.366, 4.037, 7.634], [0.643, 2.416, 12.12], [4.326, 9.26, 6.389], [7.028, 4.199, 6.038], [9.728, 4.608, 9.162], [1.463, 2.858, 15.665], [3.38, 8.829, 8.754], [7.637, 2.713, 6.246], [2.438, 5.554, 16.254], [2.107, 8.313, 16.448], [1.472, 2.885, 6.306], [4.675, 8.581, 13.041], [10.476, 6.527, 12.267], [5.481, 9.802, 12.25], [0.607, 7.782, 6.439], [3.08, 8.571, 13.434], [0.201, 0.11, 6.56], [7.514, 9.716, 10.34], [5.561, 4.154, 12.063], [6.76, 4.179, 14.618], [8.095, 5.104, 12.574], [9.988, 9.016, 12.665], [1.792, 2.91, 7.898], [9.182, 0.542, 6.249], [5.069, 3.928, 10.512], [7.62, 2.165, 9.681], [9.522, 5.233, 7.659], [6.173, 2.893, 9.876], [1.263, 2.236, 10.606], [10.381, 8.952, 8.995], [7.81, 1.194, 6.746], [5.103, 0.162, 6.782], [3.623, 8.076, 7.328], [0.841, 4.506, 9.496], [7.601, 0.857, 10.667], [5.194, 0.178, 8.39], [0.514, 9.245, 5.725], [6.644, 5.122, 7.333], [0.252, 3.848, 5.833], [9.777, 5.136, 6.072], [1.999, 6.942, 15.59], [1.826, 2.097, 13.214], [8.309, 4.967, 5.35], [0.601, 4.596, 20.972], [5.469, 8.485, 22.84], [5.47, 5.766, 22.655], [1.972, 7.021, 24.237], [1.971, 5.767, 22.655], [3.591, 4.004, 21.024], [8.418, 6.102, 20.044], [5.467, 1.765, 24.228], [10.404, 7.732, 17.727], [3.717, 0.472, 24.593], [3.514, 7.277, 20.914], [7.218, 9.603, 23.125], [0.219, 4.358, 23.143], [1.966, 3.24, 22.846], [3.646, 9.232, 17.588], [7.216, 2.912, 24.663], [8.966, 1.765, 24.231], [8.969, 3.244, 22.85], [2.286, 5.56, 19.14], [1.93, 10.456, 20.451], [5.3, 3.907, 16.982], [7.218, 8.167, 24.659], [1.962, 0.517, 22.642], [8.973, 5.772, 22.661], [8.966, 0.518, 22.642], [1.971, 8.487, 22.839], [8.028, 0.772, 14.501], [0.217, 2.912, 24.664], [5.467, 0.514, 22.641], [8.854, 2.026, 19.861], [3.719, 4.355, 23.135], [1.492, 6.457, 20.704], [4.157, 1.603, 15.488], [3.84, 5.315, 17.613], [3.72, 8.169, 24.658], [5.531, 3.911, 20.529], [6.123, 0.278, 15.077], [1.894, 3.59, 19.797], [8.234, 6.213, 18.013], [7.213, 9.854, 21.075], [5.47, 7.019, 24.238], [3.956, 7.287, 18.166], [2.237, 0.322, 16.667], [4.286, 0.605, 18.375], [7.216, 0.471, 24.598], [3.722, 5.724, 24.61], [0.454, 6.762, 15.151], [3.807, 10.088, 21.013], [1.516, 1.697, 19.879], [3.72, 9.604, 23.121], [1.956, 9.359, 18.796], [3.283, 3.29, 18.183], [7.22, 5.724, 24.615], [9.472, 8.932, 15.715], [8.97, 8.49, 22.847], [5.242, 9.01, 19.111], [0.479, 9.654, 17.127], [5.469, 3.239, 22.844], [0.227, 5.725, 24.618], [1.966, 1.765, 24.23], [10.141, 7.018, 20.37], [5.595, 0.219, 20.199], [8.943, 0.103, 20.352], [0.164, 9.736, 21.033], [0.221, 9.606, 23.123], [0.214, 0.47, 24.599], [8.972, 7.022, 24.244], [7.078, 4.955, 16.479], [7.219, 4.358, 23.14], [5.918, 6.348, 13.447], [3.717, 2.913, 24.659], [0.224, 8.168, 24.657], [0.397, 0.373, 15.065], [5.701, 2.203, 19.675], [5.869, 7.54, 14.907], [3.114, 7.274, 14.423], [5.258, 5.413, 19.242], [9.815, 10.472, 18.478], [6.312, 8.904, 9.504], [7.605, 6.829, 15.534], [5.468, 0.564, 13.235], [7.637, 3.614, 17.961], [5.372, 6.26, 16.317], [10.478, 3.514, 16.578], [8.108, 1.834, 18.14], [4.583, 2.135, 17.276], [5.023, 7.29, 19.886], [9.528, 10.449, 13.872], [6.985, 9.295, 11.848], [7.374, 4.501, 20.966], [10.415, 3.889, 12.197], [7.296, 0.255, 18.857], [2.754, 10.043, 14.016], [9.314, 4.905, 16.01], [0.444, 3.816, 18.269], [2.263, 1.19, 14.901], [9.411, 1.989, 16.703], [6.403, 1.484, 16.781], [9.444, 7.086, 16.336], [6.942, 9.007, 14.526]]}, "structure_after_r2SCAN": {"cell_angstrom": [10.5, 10.5, 30.0], "elements": "Si O O Si O O O O O O O O O O Si O O O O Si O Si O Si O O O Si O O Si O Si Si O O O O O Si O O Si Si Si Si Si O O O O O O Si Si O O O Si Si Si Si O O O O O O Si Si O O O O O Hf O O Hf Hf O O O Hf Hf O Hf O Hf O O Hf O O O O O O O O O O Hf Hf O Hf O Hf Hf Hf O O Hf O O O O O O O O Hf O O O O O O Hf O O Hf O Hf Hf O Hf O Hf Hf Hf O O O O O Nb O O O O O O O O Nb Nb Nb Nb Nb O O O O O O O Nb O O Nb O", "tags": "0110000011001011011111110101001001100110111010111110011011000011000001101222211212122212221112222212212111211111211122111211212112221111222121221111111111111111111111111111", "positions_angstrom": [[5.218, 5.362, 8.101], [1.992, 8.32, 12.298], [8.855, 3.259, 9.555], [4.324, 3.213, 6.212], [1.137, 1.319, 6.028], [6.629, 0.207, 6.23], [0.399, 10.289, 8.182], [4.559, 6.758, 7.542], [3.45, 3.548, 10.16], [6.922, 7.484, 20.307], [2.836, 3.386, 5.57], [2.194, 7.564, 6.758], [0.651, 8.344, 10.253], [7.838, 1.337, 8.347], [1.919, 3.301, 9.504], [9.2, 5.658, 10.268], [4.456, 1.588, 6.341], [8.895, 9.272, 9.664], [4.914, 9.408, 15.849], [9.524, 5.322, 11.836], [5.275, 5.359, 9.7], [4.772, 9.533, 9.418], [4.5, 10.117, 10.898], [6.559, 5.0, 13.1], [0.028, 6.51, 5.609], [10.001, 1.32, 12.519], [10.154, 7.907, 7.763], [0.453, 8.076, 11.859], [5.563, 3.87, 5.336], [4.366, 4.037, 7.634], [0.583, 2.462, 12.066], [4.326, 9.26, 6.389], [7.028, 4.199, 6.038], [9.725, 4.624, 9.159], [1.556, 3.058, 15.58], [3.38, 8.829, 8.754], [7.637, 2.713, 6.246], [2.367, 5.746, 16.196], [2.092, 8.51, 16.363], [1.472, 2.885, 6.306], [4.666, 8.715, 13.004], [10.462, 6.581, 12.244], [5.478, 9.923, 12.202], [0.607, 7.782, 6.439], [3.067, 8.726, 13.394], [0.201, 0.11, 6.56], [7.504, 9.731, 10.316], [5.527, 4.22, 12.05], [6.75, 4.333, 14.559], [8.061, 5.197, 12.5], [9.936, 9.087, 12.625], [1.792, 2.91, 7.898], [9.182, 0.542, 6.249], [5.048, 3.947, 10.508], [7.608, 2.185, 9.672], [9.522, 5.233, 7.659], [6.161, 2.913, 9.876], [1.216, 2.258, 10.562], [10.381, 8.952, 8.995], [7.81, 1.194, 6.746], [5.103, 0.162, 6.782], [3.623, 8.076, 7.328], [0.84, 4.537, 9.476], [7.581, 0.872, 10.649], [5.194, 0.178, 8.39], [0.514, 9.245, 5.725], [6.644, 5.122, 7.333], [0.252, 3.848, 5.833], [9.777, 5.136, 6.072], [1.971, 7.138, 15.513], [1.791, 2.22, 13.14], [8.309, 4.967, 5.35], [0.564, 4.943, 20.8], [5.46, 8.821, 22.658], [5.462, 6.102, 22.473], [1.964, 7.356, 24.055], [1.963, 6.103, 22.473], [3.604, 4.271, 20.858], [8.465, 6.352, 19.932], [5.458, 2.101, 24.047], [10.356, 7.988, 17.579], [3.709, 0.808, 24.411], [3.539, 7.572, 20.777], [7.21, 9.938, 22.944], [0.211, 4.694, 22.961], [1.958, 3.576, 22.665], [3.622, 9.452, 17.479], [7.207, 3.248, 24.481], [8.957, 2.101, 24.049], [8.96, 3.579, 22.668], [2.302, 5.842, 19.015], [1.929, 10.761, 20.275], [5.303, 4.16, 16.879], [7.21, 8.502, 24.477], [1.954, 0.852, 22.46], [8.964, 6.107, 22.48], [8.957, 0.854, 22.46], [1.962, 8.823, 22.657], [8.004, 0.947, 14.436], [0.208, 3.247, 24.482], [5.459, 0.85, 22.459], [8.801, 2.291, 19.703], [3.71, 4.691, 22.954], [1.5, 6.808, 20.527], [4.169, 1.79, 15.438], [3.842, 5.568, 17.503], [3.712, 8.504, 24.476], [5.534, 4.141, 20.358], [6.088, 0.486, 14.998], [1.874, 3.89, 19.679], [8.248, 6.442, 17.876], [7.186, 10.165, 20.907], [5.461, 7.354, 24.056], [3.983, 7.527, 18.061], [2.208, 0.507, 16.574], [4.2, 0.833, 18.263], [7.207, 0.806, 24.416], [3.714, 6.059, 24.428], [0.444, 7.019, 15.019], [3.804, 10.383, 20.845], [1.495, 1.993, 19.695], [3.711, 9.939, 22.94], [1.922, 9.558, 18.695], [3.293, 3.549, 18.088], [7.211, 6.06, 24.434], [9.44, 9.162, 15.558], [8.961, 8.825, 22.666], [5.277, 9.259, 18.969], [0.452, 9.884, 16.974], [5.461, 3.575, 22.662], [0.218, 6.06, 24.437], [1.957, 2.101, 24.048], [10.141, 7.356, 20.195], [5.576, 0.49, 20.01], [8.924, 0.38, 20.184], [0.164, 10.062, 20.858], [0.212, 9.941, 22.942], [0.206, 0.806, 24.417], [8.963, 7.358, 24.062], [7.08, 5.167, 16.374], [7.21, 4.693, 22.959], [5.906, 6.484, 13.353], [3.708, 3.248, 24.477], [0.215, 8.504, 24.476], [0.397, 0.568, 14.957], [5.666, 2.474, 19.39], [5.836, 7.733, 14.784], [3.14, 7.434, 14.388], [5.271, 5.673, 19.122], [9.792, 10.8, 18.27], [6.298, 8.894, 9.498], [7.595, 7.026, 15.39], [5.455, 0.719, 13.138], [7.675, 3.826, 17.8], [5.371, 6.493, 16.213], [10.554, 3.789, 16.423], [8.155, 2.042, 17.94], [4.62, 2.392, 17.225], [5.065, 7.553, 19.776], [9.471, 10.523, 13.858], [6.958, 9.344, 11.824], [7.358, 4.77, 20.806], [10.367, 3.943, 12.145], [7.318, 0.481, 18.674], [2.766, 10.2, 13.955], [9.347, 5.168, 15.875], [0.456, 4.102, 18.128], [2.272, 1.375, 14.826], [9.47, 2.29, 16.503], [6.416, 1.723, 16.672], [9.404, 7.278, 16.212], [6.916, 9.206, 14.445]]}, "run_times": ["melt and quench of 2 cells with the learned potential PET-MAD, 64 runs (172 atoms): 2,460 to 5,323 s each on 4 vCPUs (AMD EPYC, Intel Xeon).", "r²SCAN relaxation, 128 runs (172 atoms): 103 to 619 s each on 16 vCPUs (AMD EPYC, Intel Xeon).", "HSE06 single point, 4 runs (172 atoms): 422 to 573 s each on 16 vCPUs (AMD EPYC)."]}